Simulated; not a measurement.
{"formula": "Li2EuSiS4", "space_group": "I-42m", "property": "Mössbauer parameters", "of": {"nucleus": "151Eu"}, "method": {"name": "r²SCAN", "program": "dft", "known_error": "In our tests its isomer shifts missed 26 measured ones by 1.3 mm/s on average, of a range of 14."}, "notes": ["The parameters are for atoms at rest. Velocities are for the γ ray of 21.54 keV. The coupling is eQVzz, for the ground level's tabulated quadrupole moment Q of +903 mb (Stone, IAEA, INDC(NDS)-0833, 2021).", "The isomer shift is against EuF₃, from the density at the nucleus by a straight line that is fitted to the measured shifts of 26 sites. It spreads the shifts of Eu(II) about half as widely again as they are measured. For Eu(III) it has held only in oxides and a fluoride. Beside Cl and Br, r²SCAN left that ion partly divalent, and its shift 4 mm/s too low. We haven't compared this nucleus's calculated couplings with measured ones.", "Spin–orbit coupling is left out, which can move the gradients at and beside Eu. In our tests it moved some heavy elements' by next to nothing, and Bi's in Bi₂Se₃ by over half.", "The gradients are those of the magnetic state, whose order, uneven filling of the orbitals or slight distortion can give a site a gradient or an asymmetry that the structure's symmetry forbids.", "The remaining notes are on the crystal's structure and ground state.", "r²SCAN can make the volume of a compound of divalent Eu 5% too small.", "r²SCAN puts europium's filled 4f states too high, so the real gap may be much wider than r²SCAN's.", "r²SCAN can choose the wrong magnetic order, or give one to a crystal that really has none."], "caution": "The crystal's structure or ground state is in some doubt; see the notes after the results.", "structure": {"cell": {"a": 6.477, "c": 7.636}, "sites": [["Li", "4d", 0, 0.5, 0.25], ["Eu", "2a", 0, 0, 0], ["Si", "2b", 0, 0, 0.5], ["S", "8i", 0.1914, 0.1914, 0.3416]], "relaxed_in": "r²SCAN", "starting_structure": "a calculated one, made by putting other elements into a structure from the Materials Project or the Crystallography Open Database and relaxing it with the learned potential PET-OMat"}, "values": {"sites": {"Eu": {"isomer_shift_mm_per_s": -13.6, "quadrupole_coupling_mm_per_s": -3.49, "Vzz_1e21_V_per_m2": -2.78, "asymmetry": 0, "Vzz_axis": "along c"}}}, "ground_state": {"method": "r²SCAN", "program": "dft", "energy_above_hull_meV_per_atom": 0, "magnetic_order": "ferromagnetic", "kind_of_order_is_decided_in_this_method": false}, "notes_on_the_results": {"notes": ["No hyperfine field is given, since in our tests at Eu and Gd its contact part was 3 to 8 times the whole measured field.", "The remaining notes are on the crystal's structure and ground state.", "The magnetic order is undecided, since the lowest states are too close to rank with confidence.", "The gap depends on the order: in r²SCAN and on the same k-points, another state, with opposed spins and no net moment, has a gap that is 0.10 eV wider."]}, "run_times": {"this_property": ["r²SCAN single point with electric field gradients (8 atoms, 256 k-points, spin-polarised): 36 s on 4 vCPUs (Intel Xeon)."]}}